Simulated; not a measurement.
{"formula": "NiP3O9", "space_group": "Pbcm", "property": "relaxed structure and formation energy", "method": {"name": "r²SCAN+U (U = 2.4 eV on Ni)", "program": "dft", "known_error": "On oxides and halides with a U in our tests, it missed measured formation enthalpies by 0.03 eV per atom and volumes by 1% on average. Its competing phases and elements may have used any of our builds. Put on one zero, their energies agreed within 0.13 meV per atom in nine of ten, but about one magnetic run in fifty ended in another state."}, "notes": ["A learned potential took the relaxation's first steps, and DFT finished it. No distortion of lower symmetry was looked for, except any that an order of spins or orbitals brings, so the crystal may be unstable against one.", "The hull is built from a list of measured and predicted phases of these elements, in the same method. Most of those were relaxed by a learned potential and then loosely by DFT, which in a few left the potential's cell as it was.", "The energies of the metals with a U, and of O₂, F₂ and Cl₂, each have a shift that is fitted to measured formation enthalpies.", "A label such as P1 counts that element's sites, in the structure's order.", "The formation energy is relative to Ni's fitted energy, black P (measured enthalpies usually start from red P or else from white P, which lies higher) and O₂'s fitted energy.", "Its gap is called direct or indirect in the zone of the magnetic cell, which is twice as large as the crystal's primitive cell and folds its bands.", "In our tests on oxides, the gap in r²SCAN with a U missed measured ones by 0.5 eV on average, and was about as often too wide as too narrow.", "r²SCAN+U can choose the wrong magnetic order, or give one to a crystal that really has none."], "caution": "Some of these results are doubtful; see the notes after them.", "values": {"formation_energy_eV_per_atom": -2.083, "energy_above_hull_meV_per_atom": 56, "band_gap_eV": 0.91, "gap_is_direct": true, "least_direct_gap_eV": 0.91, "density_g_per_cm3": 2.65, "volume_Å3_per_atom": 14.25, "magnetic_order": "antiferromagnetic", "kind_of_order_is_decided_in_this_method": true, "net_moment_μB_per_formula_unit": 0.0, "dimensions_of_bonding": 3, "is_polar": false, "nearest_neighbours_Å": {"P–O": 1.48, "Ni–O": 1.87}, "neighbours": {"Ni": "6 O (2 at 1.87, 2 at 1.89 and 2 at 2.08 Å) [NiO₆ octahedron, uneven bonds, angles 87 to 93°]", "P1 and P2": "4 O at 1.48 to 1.60 Å", "O1 and O5": "2 P at 1.58 to 1.60 Å (132 to 142° apart)", "O2, O3 and O4": "1 P at 1.48 to 1.51 Å and 1 Ni at 1.87 to 2.08 Å (P–O–Ni 127 to 135°)"}, "lowest_mixture_of_other_formulas": [{"formula": "NiP4O11", "space_group": "P2_1/c", "share_of_atoms": 0.615, "formation_energy_eV_per_atom": -2.228, "structure_is_from": "the Materials Project"}, {"formula": "NiP2O6", "space_group": "C2/c", "share_of_atoms": 0.346, "formation_energy_eV_per_atom": -2.218, "structure_is_from": "our own calculations"}, {"formula": "O2", "share_of_atoms": 0.038}], "energy_above_that_mixture_meV_per_atom": 56}, "structure": {"cell": {"a": 4.932, "b": 11.71, "c": 12.825}, "sites": [["Ni", "4a", 0, 0, 0], ["P", "4c", 0.2241, 0.25, 0], ["P", "8e", 0.5089, 0.5832, 0.1334], ["O", "4d", 0.3936, 0.1004, 0.25], ["O", "8e", 0.0662, 0.152, 0.5437], ["O", "8e", 0.2142, 0.5605, 0.1283], ["O", "8e", 0.3113, 0.5053, 0.5829], ["O", "8e", 0.4242, 0.2073, 0.0884]], "relaxed_in": "r²SCAN+U (U = 2.4 eV on Ni)", "before_relaxation": {"source": "a calculated one from the Alexandria database", "space_group": "Pbcm", "cell": {"a": 5.06, "b": 11.858, "c": 12.914}, "sites": [["Ni", "4a", 0, 0, 0], ["P", "4c", 0.239, 0.25, 0], ["P", "8e", 0.4932, 0.5821, 0.1313], ["O", "4d", 0.445, 0.1058, 0.25], ["O", "8e", 0.0842, 0.1538, 0.5462], ["O", "8e", 0.1999, 0.5624, 0.1194], ["O", "8e", 0.3198, 0.5054, 0.5902], ["O", "8e", 0.439, 0.2059, 0.087]]}}, "notes_on_the_results": {"notes": ["In a separate calculation of its elastic constants at 0 K, a strain lowered the structure's energy, so it came out mechanically unstable. These values are for it undistorted.", "Through its 6 O, Ni shares corners with 6 P. Through its 4 O, each P shares corners with 2 Ni and 2 P (P–O–P 132 to 142°).", "Another structure of this formula, one from the Materials Project in space group P1, lies 6 meV per atom above the crystal.", "Occupations of the d shells' natural orbitals, out of 1 for each spin, with U = 2.4 eV on Ni: Ni, majority 1.00 × 3, 0.99, 0.58 and minority 1.00 × 3, 0.29, 0.19.", "The electrons with a U may settle in several states, and this is the lowest that a search found in this cell."]}, "run_times": {"relaxation_and_ground_state": ["The learned potential PET-OMat, first guess at the structure, which DFT may not use (52 atoms): 17 s on 4 vCPUs (AMD EPYC).", "r²SCAN+U single point, 32 runs: from 11 s (52 atoms, 36 k-points, light settings) to 2.3 min (104 atoms, 3×3×3 k-mesh, spin-polarised, light settings) on 16 vCPUs (AMD EPYC), summing to 24 min.", "r²SCAN+U search for the lowest filling of the orbitals, 2 runs (52 atoms, 4 k-points, spin-polarised, light settings): 3.1 to 12 min each on 4 vCPUs (AMD EPYC).", "r²SCAN+U search for the lowest filling of the orbitals (104 atoms, 2 k-points, spin-polarised, light settings): 52 s on 16 vCPUs (AMD EPYC).", "r²SCAN+U relaxation, 2 runs (52 atoms, 72 k-points, spin-polarised, 10 steps): 1.8 to 2.0 min each on 16 vCPUs (AMD EPYC).", "r²SCAN+U single point with band energies, 2 runs (104 atoms, 36 k-points, spin-polarised): 2.0 min (bands at 19 k-points) and 3.4 min (bands at 48 k-points) on 16 vCPUs (AMD EPYC).", "Together these used 10 vCPU-hours."]}}